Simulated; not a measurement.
{"formula": "CaSnO2S", "space_group": "P4mm", "property": "electric field gradients and quadrupole couplings", "method": {"name": "r²SCAN", "program": "dft", "known_error": "In our tests on 74 crystals, 83 quadrupole couplings of various elements lay typically 10% from the measured ones, and within 25% four times in five, though small ones can be far off."}, "notes": ["The gradients are for atoms at rest. Vzz is the tensor's principal value of largest size. A coupling is the size of eQVzz/h, for the isotope's tabulated quadrupole moment Q (Stone, IAEA, INDC(NDS)-0833, 2021).", "Spin–orbit coupling is left out, which can move the gradients at and beside Sn. In our tests it moved some heavy elements' by next to nothing, and Bi's in Bi₂Se₃ by over half.", "The remaining notes are on the crystal's structure and ground state.", "The gap in r²SCAN is typically 20 to 30% too narrow, by our tests."], "values": {"sites": {"Ca": {"Vzz_1e21_V_per_m2": 0.63, "asymmetry": 0.0, "isotope": "43Ca", "quadrupole_coupling_size_MHz": 0.621, "highest_NQR_line_MHz": 0.133}, "Sn": {"Vzz_1e21_V_per_m2": -0.37, "asymmetry": 0.0}, "O": {"Vzz_1e21_V_per_m2": 9.36, "asymmetry": 0.78, "Vzz_axis": "at right angles to c", "isotope": "17O", "quadrupole_coupling_size_MHz": 5.79, "highest_NQR_line_MHz": 1.59}, "S": {"Vzz_1e21_V_per_m2": 14.8, "asymmetry": 0.0, "isotope": "33S", "quadrupole_coupling_size_MHz": 24.8, "highest_NQR_line_MHz": 12.4}}}, "structure": {"cell": {"a": 3.842, "c": 5.791}, "sites": [["Ca", "1a", 0, 0, 0], ["Sn", "1b", 0.5, 0.5, 0.3708], ["O", "2c", 0.5, 0, 0.2438], ["S", "1b", 0.5, 0.5, 0.7784]], "relaxed_in": "r²SCAN", "starting_structure": "a calculated one from the Open Quantum Materials Database"}, "ground_state": {"method": "r²SCAN", "program": "dft", "energy_above_hull_meV_per_atom": 22, "magnetic_order": "none"}, "notes_on_the_results": {"notes": ["By Löwdin's projections, O's p orbital along the axis of Vzz holds 1.53 electrons, and the two across it 1.77 each on average. These counts move charge from anions to cations, so they compare only between sites with like neighbours, and to about 0.03 electron. In our tests such counts followed large changes of a gradient, but not always those of about 10%."]}, "run_times": {"this_property": ["r²SCAN single point with electric field gradients (5 atoms, 490 k-points): 6 s on 4 vCPUs (AMD EPYC).", "r²SCAN single point (5 atoms, 490 k-points): 7 s on 4 vCPUs (AMD EPYC).", "Together these used 52 vCPU-seconds."]}}